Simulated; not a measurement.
{"material": "Pm-3n Cr₃Si(110) on I4₁/amd Mo₂N(101)", "family": "joints between two conductors", "design": {"substrate": "Mo2N", "film": "Cr3Si", "fit": 1}, "method": "One abrupt interface between two stoichiometric slabs in vacuum, at 0 K, with the film strained to the substrate. Indices are on the axes of each space group's standard setting. Each crystal was relaxed beforehand in r²SCAN+rVV10 in VASP. The learned potential PET-MAD ranked its faces and endings, and with D3 chose the arrangement, and but for magnetic metals and some other magnets set the film's thinning and inner displacements and each slab's far face, which DFT holds as they are. r²SCAN+rVV10 in our DFT code (PAW, 480 eV, dipole correction) relaxed up to 6 Å on each side of the interface, and the same atoms of each slab alone, for up to three pairs of endings. The values are those of the pair with the highest work of separation less the cost of its two cuts, which is the potential's less what the bare slabs gain in DFT.", "check_against_measurements": {"summary": "The works were compared with published values for 30 pairs. The 6 pairs of solid elements, whose values rest on estimated surface energies, were 0.27 J/m² off (root mean square), but the 24 of a metal on a carbide, nitride or boride, mostly measured as liquid drops and then raised by 28% (the median by which the solid metals' calculated surface energies exceed their liquids' measured surface tensions), were 1.3 J/m² too high on average, and their differences hardly beat predicting none (1.15 against 1.26 J/m²). The work functions of 41 faces, nearly all of elements, were 0.31 eV off, and 0.11 eV too low on average. Works between other compounds, and the distance, are unchecked. About a fifth of the library was added after this comparison: most of its magnets, ordered alloys and semimetals, every crystal of over 24 atoms, and those with Pr, Nd or a noble gas.", "properties": {"work of separation": {"bar": "missed, with an error in a change of 1.18 J/m², against a bar of 0.45 and 1.44 for predicting no change", "least_change_taken_as_resolved": "1.45 J/m²"}, "contact potential": {"bar": "missed, with an error in a change of 0.41 eV, against a bar of 0.30 and 0.82 for predicting no change", "least_change_taken_as_resolved": "0.45 eV"}}}, "warnings": ["Nothing tests how far the two crystals would react in time, or whether this interface could be grown. Other faces, endings or oxygen contents can give very different values."], "substrate": {"formula": "Mo2N", "space_group": "I4_1/amd", "lattice_lengths_A": [4.255, 4.255, 7.913], "face": "(101)", "cells_in_the_ending": 1, "outer_planes_before_relaxing": "Mo, Mo at 0.8 Å, MoN at 1.8 Å, MoN at 2.8 Å", "on_the_relaxed_bare_face": "each element's outermost atom lies at a depth of 0.0 Å for Mo and 1.2 Å for N", "bare_work_function_eV": 3.63}, "film": {"formula": "Cr3Si", "space_group": "Pm-3n", "lattice_lengths_A": [4.466, 4.466, 4.466], "face": "(110)", "cells_in_the_ending": 1, "outer_planes_before_relaxing": "Cr₂, Cr₂ at 0.8 Å, Cr₂ at 1.6 Å, Si₂ at 2.4 Å", "on_the_relaxed_bare_face": "each element's outermost atom lies at a depth of 0.0 Å for Cr and 2.3 Å for Si", "note": "The lattice lengths are the unstrained crystal's, and the bare levels the strained film's.", "bare_work_function_eV": 4.2}, "fit": "2 cells of Cr₃Si(110) on 3 of Mo₂N(101), with [1-1-1] along [1-3-1], in 57.3 Å² and 136 atoms; the film is strained by +1.1% and +0.6% in the plane and −0.3% along its normal", "values": {"work_of_separation_J_per_m2": 5.8, "shortest_distance_across_A": 2.01, "contact_potential_eV": 0.57}, "standard_errors": {}, "definitions": {"work_of_separation_J_per_m2": "The energy to part the interface into two relaxed slabs, with the film still strained.", "shortest_distance_across_A": "The shortest distance between an atom of the substrate and one of the film.", "contact_potential_eV": "The film's work function less the substrate's, on the bare faces that join."}, "search": ["the learned potential PET-MAD, with D3's dispersion, relaxed 72 placings of 9 pairs of endings, and has a work of separation of 6.09 J/m² for this one", "Mo₂N ends, before relaxing and in one cell of its face, in Mo, Mo at 0.8 Å, MoN at 1.8 Å, MoN at 2.8 Å", "Cr₃Si ends, before relaxing and in one cell of its face, in Cr₂, Cr₂ at 0.8 Å, Cr₂ at 1.6 Å, Si₂ at 2.4 Å"], "other_endings": ["in the same DFT with Cr₃Si ending in Si, Cr₂ at 0.8 Å, Cr₂ at 1.6 Å, Cr₂ at 2.4 Å (the cut goes through a plane of Si₂, and leaves it partly filled, with Si), which ranks 0.58 J/m² behind: contact potential +1.15 eV and work of separation 5.21 J/m², with a bare work function of 4.77 eV for Cr₃Si and Cr–Mo nearest across (its joined cell's furthest atom, of Cr, moved 0.64 Å)", "in the same DFT with Mo₂N ending in MoN, Mo at 1.0 Å, Mo at 1.8 Å, MoN at 2.8 Å, which ranks 0.92 J/m² behind: contact potential +0.28 eV and work of separation 4.72 J/m², with a bare work function of 3.92 eV for Mo₂N and Cr–N nearest across (its joined cell's furthest atom, of Cr, moved 1.28 Å; less sure, for a rearranged joined cell)"], "bonding": "shortest distance across 2.01 Å (Cr–N, the film's atom first); contacts within 1.17 times their covalent radii and 0.7 Å of both atoms' shortest: Cr–N 1.7 per nm² at 2.01 Å, Cr–Mo 43.6 per nm² at 2.32–3.08 Å", "structure": {"cell_A": [[6.383, 4.492, 0.0], [-6.383, 4.492, 0.0], [0.0, 0.0, 40.32]], "symbols": "Mo N N Mo Mo Mo Mo N N Mo Mo Mo Mo N N Mo Mo Mo Mo N N Mo Mo Mo Mo N N Mo Mo Mo Mo N N Mo Mo Mo Mo N N Mo Mo Mo Mo N N Mo Mo Mo Mo N N Mo Mo Mo Mo N N Mo Mo Mo Mo N N Mo Mo Mo Mo N N Mo Mo Mo Si Si Cr Cr Cr Cr Cr Cr Si Si Cr Cr Cr Cr Cr Cr Si Si Cr Cr Cr Cr Cr Cr Si Si Cr Cr Cr Cr Cr Cr Si Si Cr Cr Cr Cr Cr Cr Si Si Cr Cr Cr Cr Cr Cr Si Si Cr Cr Cr Cr Cr Cr Si Si Cr Cr Cr Cr Cr Cr", "substrate_atoms": 72, "positions_from_the_learned_potential_A": [[2.12, 6.46, 7.08], [-0.01, 6.47, 6.86], [2.12, 4.63, 7.74], [-0.0, 4.71, 7.9], [0.0, 7.38, 8.73], [2.13, 5.77, 9.61], [-4.26, 4.1, 10.54], [-0.01, 8.44, 10.63], [2.12, 6.71, 11.51], [-0.0, 6.6, 11.6], [2.13, 4.86, 12.53], [-4.26, 3.31, 13.37], [0.0, 6.06, 14.3], [2.13, 5.96, 14.35], [-4.26, 4.22, 15.29], [-0.0, 8.61, 15.34], [2.11, 6.85, 16.3], [0.01, 5.25, 17.1], [0.02, 7.87, 18.04], [-4.24, 3.51, 18.05], [-0.06, 6.33, 19.82], [1.9, 6.23, 19.19], [-4.15, 4.53, 19.89], [0.07, 8.28, 20.83], [-2.13, 6.46, 7.08], [2.12, 1.97, 6.86], [-2.13, 4.63, 7.74], [-4.26, 4.71, 7.9], [2.13, 2.88, 8.73], [-2.13, 5.77, 9.61], [4.25, 4.1, 10.54], [2.12, 3.95, 10.63], [-2.13, 6.71, 11.51], [2.13, 2.11, 11.6], [-2.13, 4.86, 12.53], [4.26, 3.31, 13.37], [2.13, 1.57, 14.3], [-2.13, 5.96, 14.35], [4.26, 4.22, 15.29], [2.13, 4.12, 15.34], [-2.11, 6.83, 16.27], [-4.25, 5.38, 17.08], [2.09, 3.67, 18.01], [4.25, 3.43, 17.98], [2.11, 1.83, 18.92], [-1.96, 6.14, 19.12], [4.23, 4.55, 19.65], [2.5, 2.65, 20.81], [-0.0, 1.97, 7.08], [-2.14, 1.97, 6.86], [-0.01, 0.13, 7.74], [4.25, 4.71, 7.9], [-2.12, 2.88, 8.73], [-0.0, 1.28, 9.61], [-0.0, 4.1, 10.54], [-2.13, 3.95, 10.63], [-0.0, 2.21, 11.51], [-2.13, 2.11, 11.6], [-0.0, 0.36, 12.53], [0.0, 3.31, 13.37], [-2.13, 1.57, 14.3], [-0.0, 1.47, 14.35], [-0.0, 4.22, 15.29], [-2.13, 4.12, 15.34], [-0.0, 2.4, 16.27], [4.24, 5.37, 17.07], [-2.1, 3.71, 17.97], [-0.0, 3.57, 18.27], [-2.2, 1.92, 18.9], [-0.02, 1.67, 19.08], [0.05, 4.25, 20.37], [-2.38, 2.52, 20.84], [-3.18, 6.49, 33.46], [0.07, 4.24, 33.46], [2.47, 4.24, 32.79], [0.8, 6.49, 32.79], [-1.55, 5.37, 31.96], [-1.56, 3.12, 31.97], [0.9, 4.24, 31.2], [2.38, 6.49, 31.2], [0.04, 6.49, 30.41], [-3.15, 4.24, 30.42], [-0.77, 4.24, 29.64], [-2.34, 6.49, 29.64], [1.64, 5.37, 28.84], [1.64, 3.12, 28.84], [-2.35, 4.24, 28.07], [-0.76, 6.49, 28.07], [-3.15, 6.49, 27.28], [0.04, 4.24, 27.28], [2.42, 4.25, 26.51], [0.83, 6.49, 26.48], [-1.55, 5.37, 25.7], [-1.56, 3.13, 25.72], [0.8, 4.25, 24.91], [2.44, 6.51, 24.9], [0.05, 6.45, 24.07], [-3.12, 4.26, 24.14], [-0.79, 4.2, 23.2], [-2.39, 6.56, 23.34], [1.7, 5.33, 22.42], [1.55, 3.2, 22.83], [-2.55, 4.68, 21.74], [-0.8, 6.32, 21.73], [3.21, 6.49, 33.46], [0.07, 8.74, 33.46], [-3.91, 4.24, 32.79], [0.8, 2.0, 32.79], [4.83, 5.37, 31.96], [-1.56, 7.61, 31.97], [-5.49, 4.24, 31.2], [2.38, 2.0, 31.2], [0.04, 2.0, 30.41], [3.23, 4.24, 30.42], [5.62, 4.24, 29.64], [-2.34, 2.0, 29.64], [-4.75, 5.37, 28.84], [1.64, 7.61, 28.84], [4.03, 4.24, 28.07], [-0.76, 2.0, 28.07], [3.23, 6.49, 27.28], [0.04, 8.74, 27.28], [-3.95, 4.24, 26.49], [0.84, 2.0, 26.51], [4.84, 5.36, 25.73], [-1.54, 7.6, 25.72], [-5.53, 4.21, 24.92], [2.43, 2.0, 24.97], [-0.01, 1.96, 24.2], [3.24, 4.29, 24.23], [5.65, 4.2, 23.35], [-2.29, 2.0, 23.33], [-4.76, 5.37, 22.67], [1.73, 7.6, 22.51], [3.92, 4.36, 21.96], [-0.26, 1.8, 21.73]], "relaxed_positions_A": [[2.12, 6.46, 7.08], [-0.01, 6.47, 6.86], [2.12, 4.63, 7.74], [-0.0, 4.71, 7.9], [0.0, 7.38, 8.73], [2.13, 5.77, 9.61], [-4.26, 4.1, 10.54], [-0.01, 8.44, 10.63], [2.12, 6.71, 11.51], [0.0, 6.6, 11.6], [2.13, 4.86, 12.53], [-4.26, 3.31, 13.37], [0.0, 6.06, 14.3], [2.13, 5.96, 14.35], [-4.26, 4.22, 15.29], [0.0, 8.61, 15.34], [2.16, 6.84, 16.31], [0.01, 5.24, 17.1], [0.01, 7.87, 17.97], [-4.24, 3.47, 18.07], [-0.04, 6.12, 19.95], [1.89, 6.2, 19.21], [-4.14, 4.47, 19.92], [0.09, 8.1, 20.85], [-2.13, 6.46, 7.08], [2.12, 1.97, 6.86], [-2.13, 4.63, 7.74], [-4.26, 4.71, 7.9], [2.13, 2.88, 8.73], [-2.13, 5.77, 9.61], [4.25, 4.1, 10.54], [2.12, 3.95, 10.63], [-2.13, 6.71, 11.51], [2.13, 2.11, 11.6], [-2.13, 4.86, 12.53], [4.26, 3.31, 13.37], [2.13, 1.57, 14.3], [-2.13, 5.96, 14.35], [4.26, 4.22, 15.29], [2.13, 4.12, 15.34], [-2.16, 6.82, 16.28], [-4.3, 5.35, 17.11], [2.06, 3.66, 18.04], [4.24, 3.42, 17.99], [2.12, 1.8, 18.94], [-1.89, 6.17, 19.15], [4.26, 4.5, 19.72], [2.46, 2.64, 20.82], [-0.0, 1.97, 7.08], [-2.14, 1.97, 6.86], [-0.01, 0.13, 7.74], [4.25, 4.71, 7.9], [-2.12, 2.88, 8.73], [-0.0, 1.28, 9.61], [-0.0, 4.1, 10.54], [-2.13, 3.95, 10.63], [-0.0, 2.21, 11.51], [-2.13, 2.11, 11.6], [0.0, 0.36, 12.53], [0.0, 3.31, 13.37], [-2.13, 1.57, 14.3], [0.0, 1.47, 14.35], [0.0, 4.22, 15.29], [-2.13, 4.12, 15.34], [-0.0, 2.39, 16.28], [4.27, 5.36, 17.08], [-2.07, 3.69, 18.01], [-0.0, 3.57, 18.37], [-2.16, 1.87, 18.9], [-0.0, 1.61, 19.13], [0.05, 4.08, 20.5], [-2.39, 2.45, 20.87], [-3.16, 6.39, 33.55], [0.08, 4.15, 33.55], [2.49, 4.14, 32.88], [0.81, 6.39, 32.88], [-1.54, 5.27, 32.06], [-1.54, 3.02, 32.06], [0.91, 4.14, 31.3], [2.39, 6.39, 31.29], [0.06, 6.39, 30.51], [-3.14, 4.15, 30.51], [-0.75, 4.15, 29.73], [-2.33, 6.39, 29.74], [1.65, 5.27, 28.94], [1.65, 3.02, 28.94], [-2.34, 4.14, 28.16], [-0.74, 6.39, 28.16], [-3.14, 6.39, 27.38], [0.06, 4.15, 27.38], [2.44, 4.15, 26.59], [0.85, 6.39, 26.56], [-1.54, 5.28, 25.78], [-1.54, 3.03, 25.8], [0.81, 4.15, 25.01], [2.46, 6.41, 24.98], [0.08, 6.34, 24.14], [-3.1, 4.16, 24.21], [-0.75, 4.08, 23.31], [-2.36, 6.45, 23.43], [1.75, 5.22, 22.5], [1.56, 3.1, 22.9], [-2.54, 4.6, 21.81], [-0.75, 6.15, 21.83], [3.22, 6.39, 33.55], [0.08, 8.64, 33.55], [-3.9, 4.14, 32.88], [0.81, 1.9, 32.88], [4.84, 5.27, 32.06], [-1.54, 7.51, 32.06], [-5.47, 4.14, 31.3], [2.39, 1.9, 31.29], [0.06, 1.9, 30.51], [3.24, 4.15, 30.51], [5.63, 4.15, 29.73], [-2.33, 1.9, 29.74], [-4.73, 5.27, 28.94], [1.65, 7.51, 28.94], [4.05, 4.14, 28.16], [-0.74, 1.9, 28.16], [3.25, 6.39, 27.38], [0.06, 8.64, 27.38], [-3.94, 4.14, 26.58], [0.85, 1.9, 26.59], [4.85, 5.26, 25.82], [-1.52, 7.5, 25.79], [-5.51, 4.11, 25.01], [2.44, 1.9, 25.04], [0.0, 1.85, 24.26], [3.25, 4.19, 24.3], [5.66, 4.11, 23.42], [-2.29, 1.92, 23.39], [-4.75, 5.26, 22.72], [1.73, 7.52, 22.6], [3.95, 4.23, 22.03], [-0.27, 1.63, 21.77]], "largest_force_eV_per_A": 0.052}, "run_times": ["structure search with the learned potential PET-MAD and D3 (136 atoms): 378 s on 16 vCPUs (AMD EPYC).", "r²SCAN+rVV10 relaxation of a slab in our DFT code, 7 runs (64 to 136 atoms): 76 to 780 s each on 16 vCPUs (AMD EPYC, Intel Xeon).", "r²SCAN+rVV10 single point of a slab in our DFT code, 7 runs (64 to 136 atoms): 41 to 401 s each on 16 vCPUs (AMD EPYC, Intel Xeon)."]}